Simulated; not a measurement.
{"formula": "Ag3Sb4F24", "space_group": "I-43d", "property": "Bader charges", "method": {"name": "r²SCAN, with Bader's analysis of the density", "program": "our DFT code", "known_error": "In our tests on over 100 crystals, our DFT code's and VASP's mean charges of an element differed by 0.01 e in the median, and by about 0.3 e at most, in perchlorates, where our DFT code's match a calculation with all the electrons."}, "notes": ["A Bader charge is not an oxidation state: in a salt it's usually smaller, and in an alloy it also counts how the atoms share the space.", "Our own script averages the atoms' charges, and gives any maximum of the density on a bond between two like atoms of a non-metal or metalloid to those atoms.", "Electrons between the atoms, as in an electride, count as an atom's unless the density has a maximum there.", "The values leave out spin–orbit coupling.", "The remaining notes are on the crystal's structure and ground state.", "Without a U, r²SCAN can turn an insulating oxide or halide with moments into a metal.", "r²SCAN can give a metal moments that are too large, or that the real one lacks, and can choose the wrong order."], "caution": "The crystal's structure or ground state is in some doubt; see the notes after the results.", "structure": {"cell": {"a": 12.349}, "sites": [["Ag", "12a", 0.375, 0, 0.25], ["Sb", "16c", 0.0621, 0.0621, 0.0621], ["F", "48e", 0.0144, 0.4341, 0.3965], ["F", "48e", 0.0125, 0.1348, 0.1865]], "relaxed_in": "r²SCAN", "starting_structure": "a calculated one from the Materials Project"}, "values": {"mean_charges_e": {"Ag": 1.11, "Sb": 3.4, "F": -0.71}, "mean_basin_volumes_Å3": {"Ag": 17.7, "Sb": 8.2, "F": 15.7}}, "ground_state": {"method": "r²SCAN", "program": "our DFT code", "energy_above_hull_meV_per_atom": 0, "magnetic_order": "ferromagnetic"}, "notes_on_the_results": {"notes": ["The remaining notes are on the crystal's structure and ground state.", "The Ag ions lie on a symmetry axis and, by a rough count from the net moment, may have their d level partly filled. Uniform strains that split it led to no clearly lower state, but no run started from a Jahn–Teller distortion that alternates from ion to ion. So r²SCAN could have missed a gap that needs such a distortion, or an order of the orbitals or charges.", "The ground state's Fermi level lies about 0.3 eV above a gap of about 0.4 eV, with 4 electrons between them for every 62 atoms, and less than 0.1 eV below a gap of about 2.7 eV, with 2 holes between them for every 62 atoms. A functional without exact exchange, or a high symmetry, can spread out a carrier that the real crystal traps."]}, "run_times": {"this_property": ["Our DFT code, r²SCAN single point with Bader charges (62 atoms, 5×5×5 k-mesh, spin-polarised): 2.4 min on 16 vCPUs (AMD EPYC)."]}}